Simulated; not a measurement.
{"formula": "Co2MnV3(PO4)6", "space_group": "P1", "property": "magnetic ground state among collinear orders", "method": {"name": "r²SCAN+U (U = 2.3 eV on Co, 1.7 eV on Mn and 1 eV on V)", "program": "dft", "known_error": "On oxides and halides with a U in our tests, it told rightly whether a magnet has a net moment or is an antiferromagnet in 158 of 184, missed measured ordered moments by 0.3 μB on average, and gave an order to 10 of 11 that really have none. Its competing phases and elements may have used any of our builds. Put on one zero, their energies agreed within 0.13 meV per atom in nine of ten, but about one magnetic run in fifty ended in another state."}, "notes": ["The moments are spins alone, and a site's is that within a sphere whose radius is about 0.4 of its atom's shortest bond.", "A label such as Co1 counts that element's sites, in the structure's order.", "In our tests on oxides, the gap in r²SCAN with a U missed measured ones by 0.5 eV on average, and was about as often too wide as too narrow.", "With a U, an order of the d orbitals can distort a crystal far more than it really does."], "caution": "Some of these results are doubtful; see the notes after them.", "values": {"magnetic_order": "ferromagnetic", "kind_of_order_is_decided_in_this_method": false, "net_moment_μB_per_formula_unit": 14.0, "magnetisation_T": 0.38, "site_moments_μB": {"Co1": 2.65, "Co2": 2.67, "Mn": 3.31, "V1": 0.83, "V2": 0.86, "V3": 1.47, "O24": 0.05, "O7": 0.05}, "list_of_orders": [{"order": "spins opposed in none of the Co1–V3 pairs at 2.88 Å, none of the Co1–Mn pairs at 2.90 Å, all of the Mn–V1 pairs at 4.39 Å and all of the Co1–V1 pairs at 4.90 Å", "energy_meV_per_magnetic_atom": 0.0}, {"order": "parallel spins", "energy_meV_per_magnetic_atom": 0}, {"order": "spins opposed in none of the Co1–V3 pairs at 2.88 Å, none of the Co1–Mn pairs at 2.90 Å, all of the Mn–V1 pairs at 4.39 Å and none of the Co1–V1 pairs at 4.90 Å", "energy_meV_per_magnetic_atom": 0.2}, {"order": "spins opposed in all of the Co1–V3 pairs at 2.88 Å, none of the Co1–Mn pairs at 2.90 Å, all of the Mn–V1 pairs at 4.39 Å and all of the Co1–V1 pairs at 4.90 Å", "energy_meV_per_magnetic_atom": 1.2}, {"order": "Co and V opposed to Mn (spins opposed in none of the Co1–V3 pairs at 2.88 Å, all of the Co1–Mn pairs at 2.90 Å, all of the Mn–V1 pairs at 4.39 Å and none of the Co1–V1 pairs at 4.90 Å)", "energy_meV_per_magnetic_atom": 1.3}, {"order": "Co opposed to Mn and V (spins opposed in all of the Co1–V3 pairs at 2.88 Å, all of the Co1–Mn pairs at 2.90 Å, none of the Mn–V1 pairs at 4.39 Å and all of the Co1–V1 pairs at 4.90 Å)", "energy_meV_per_magnetic_atom": 4.2}, {"order": "Co and Mn opposed to V (spins opposed in all of the Co1–V3 pairs at 2.88 Å, none of the Co1–Mn pairs at 2.90 Å, all of the Mn–V1 pairs at 4.39 Å and all of the Co1–V1 pairs at 4.90 Å)", "energy_meV_per_magnetic_atom": 4.3}]}, "structure": {"cell": {"a": 8.311, "b": 8.4, "c": 8.49, "alpha": 119.35, "beta": 90.56, "gamma": 118.74}, "sites": [["Co", "1a", 0, 0, 0], ["Co", "1a", 0.4968, 0.9961, 0.5009], ["Mn", "1a", 0.136, 0.7107, 0.8572], ["V", "1a", 0.3552, 0.2866, 0.6453], ["V", "1a", 0.6421, 0.7105, 0.3591], ["V", "1a", 0.8567, 0.2788, 0.1417], ["P", "1a", 0.0462, 0.7899, 0.543], ["P", "1a", 0.2501, 0.5009, 0.0433], ["P", "1a", 0.4556, 0.2122, 0.2556], ["P", "1a", 0.5387, 0.7904, 0.7523], ["P", "1a", 0.7503, 0.5003, 0.9594], ["P", "1a", 0.9506, 0.2007, 0.4555], ["O", "1a", 0.0108, 0.576, 0.3842], ["O", "1a", 0.0541, 0.8206, 0.7394], ["O", "1a", 0.0888, 0.3149, 0.0538], ["O", "1a", 0.1163, 0.1794, 0.5051], ["O", "1a", 0.1884, 0.6272, 0.0096], ["O", "1a", 0.2465, 0.977, 0.5683], ["O", "1a", 0.2591, 0.0559, 0.1027], ["O", "1a", 0.3193, 0.3871, 0.8845], ["O", "1a", 0.3814, 0.8207, 0.8174], ["O", "1a", 0.4113, 0.6744, 0.2403], ["O", "1a", 0.4418, 0.1765, 0.4195], ["O", "1a", 0.4912, 0.5611, 0.6817], ["O", "1a", 0.5112, 0.4472, 0.3313], ["O", "1a", 0.5556, 0.8244, 0.587], ["O", "1a", 0.5857, 0.3271, 0.7636], ["O", "1a", 0.6126, 0.1827, 0.1878], ["O", "1a", 0.6831, 0.6138, 0.1207], ["O", "1a", 0.7373, 0.957, 0.909], ["O", "1a", 0.752, 0.0129, 0.4316], ["O", "1a", 0.8116, 0.3726, 0.989], ["O", "1a", 0.8868, 0.8221, 0.5044], ["O", "1a", 0.9108, 0.6857, 0.9468], ["O", "1a", 0.9452, 0.1659, 0.2593], ["O", "1a", 0.9783, 0.4112, 0.6077]], "relaxed_in": "r²SCAN+U (U = 2.3 eV on Co, 1.7 eV on Mn and 1 eV on V)", "starting_structure": "a calculated one from the Materials Project"}, "ground_state": {"method": "r²SCAN+U", "program": "dft", "energy_above_hull_meV_per_atom": 28}, "notes_on_the_results": {"notes": ["By their coarse meshes of k-points, the list's energies can be several meV off.", "The crystal's relaxation began in space group R3 with 36 atoms in the primitive cell, and didn't keep that symmetry.", "The magnetic order is undecided, since the lowest states are too close to rank with confidence. One of them has opposed spins and no net moment, and the values are for another.", "This is the lowest state found from 72 collinear starts. The list's distances and energies, per Co or Mn or V atom, are from rougher runs with fewer k-points, on the structure relaxed from parallel spins. The gap depends on the order: in r²SCAN+U and on the same k-points, another state, with opposed spins and no net moment, has a gap that is 0.09 eV wider. The list leaves out further states, from +1.4 up.", "The electrons with a U may settle in several states, and this is the lowest that a search found in this cell. The orbitals with a U have less symmetry than the starting structure, and the atoms were free to follow. A run that starts from free atoms' orbitals, with high parallel spins, ends instead in a metal. That lies 57 meV per atom above the lowest state that a search of the orbitals finds, with both on a starting guess that a learned potential had relaxed and DFT hadn't."]}}